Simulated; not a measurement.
{"formula": "LiCoAlF6", "space_group": "P4_2nm", "property": "magnetic ground state among collinear orders", "method": {"name": "r²SCAN+U (U = 2.3 eV on Co)", "program": "dft", "known_error": "On oxides and halides with a U in our tests, it told rightly whether a magnet has a net moment or is an antiferromagnet in 158 of 184, missed measured ordered moments by 0.3 μB on average, and gave an order to 10 of 11 that really have none. Its competing phases and elements may have used any of our builds. Put on one zero, their energies agreed within 0.13 meV per atom in nine of ten, but about one magnetic run in fifty ended in another state."}, "notes": ["The moments are spins alone, and a site's is that within a sphere whose radius is about 0.4 of its atom's shortest bond.", "In our tests on five chlorides and bromides, the gap in r²SCAN with a U was up to 1.5 eV too narrow. We have tested no fluoride, whose gap may be several eV too narrow."], "caution": "Some of these results are doubtful; see the notes after them.", "values": {"magnetic_order": "antiferromagnetic", "kind_of_order_is_decided_in_this_method": false, "net_moment_μB_per_formula_unit": 0.0, "site_moments_μB": {"Co": [2.65, -2.65]}, "list_of_orders": [{"order": "the ground state's order (spins opposed in half of the Co–Co pairs at 4.56 Å and half at 5.49 Å)", "energy_meV_per_magnetic_atom": -0.3}, {"order": "parallel spins", "energy_meV_per_magnetic_atom": 0}, {"order": "spins opposed in all of the Co–Co pairs at 4.56 Å and half at 5.49 Å", "energy_meV_per_magnetic_atom": 0.1}, {"order": "spins opposed in none of the Co–Co pairs at 4.56 Å and half at 5.49 Å", "energy_meV_per_magnetic_atom": 0.1}]}, "structure": {"cell": {"a": 4.562, "c": 8.894}, "sites": [["Li", "2a", 0, 0, 0], ["Co", "2a", 0, 0, 0.3288], ["Al", "2a", 0, 0, 0.6647], ["F", "4c", 0.1905, 0.1905, 0.5146], ["F", "4c", 0.1877, 0.1877, 0.8169], ["F", "4c", 0.2185, 0.2185, 0.1626]], "relaxed_in": "r²SCAN+U (U = 2.3 eV on Co)", "starting_structure": "a guess, made by putting other elements into a known structure and scaling its cell"}, "ground_state": {"method": "r²SCAN+U", "program": "dft", "energy_above_hull_meV_per_atom": 0}, "notes_on_the_results": {"notes": ["By their coarse meshes of k-points, the list's energies can be several meV off.", "The lowest orders that were compared lie within 1 meV per magnetic atom of each other, so in this method the crystal would order only below about 10 K, if at all, unless other pairs of spins couple more strongly.", "The magnetic order is undecided, since the lowest states are too close to rank with confidence. One of them has a net moment of 3.0 μB per formula unit, and the values are for another. Spins are opposed in half of the Co–Co pairs at 4.56 Å and in half at 5.49 Å. The spins form (100) layers 2.3 Å apart, two up and two down.", "This is the lowest state found from eight collinear starts. The list's distances and energies, per Co, are from rougher runs with fewer k-points, on the structure relaxed from parallel spins. With the full k-points, and relaxed only where that promised a gain, this state lies 0.3 meV per Co below parallel spins. Relaxing this order promised next to no gain, so its structure is the one to which the parallel start relaxed. The list leaves out further states, from +0.2 up.", "The electrons with a U may settle in several states, and this is the lowest that a search found in this cell."]}}